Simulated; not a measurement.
{"formula": "Cd3In2Cl8", "space_group": "C2/m", "property": "electric field gradients and quadrupole couplings", "method": {"name": "r²SCAN+rVV10", "program": "dft", "known_error": "In our tests on 74 crystals, 83 quadrupole couplings of various elements lay typically 10% from the measured ones, and within 25% four times in five, though small ones can be far off."}, "notes": ["The gradients are for atoms at rest. Vzz is the tensor's principal value of largest size. A coupling is the size of eQVzz/h, for the isotope's tabulated quadrupole moment Q (Stone, IAEA, INDC(NDS)-0833, 2021). A site's number counts its element's sites in the structure's order.", "Spin–orbit coupling is left out, which can move the gradients at and beside In. In our tests it moved some heavy elements' by next to nothing, and Bi's in Bi₂Se₃ by over half.", "The remaining notes are on the crystal's structure and ground state.", "The gap of a halide in r²SCAN+rVV10 is typically 25 to 35% too narrow, by our tests."], "caution": "Some of these results are doubtful; see the notes after them.", "values": {"sites": {"Cd1": {"Vzz_1e21_V_per_m2": 3.84, "asymmetry": 0.18}, "Cd2": {"Vzz_1e21_V_per_m2": 1.38, "asymmetry": 0.93}, "In": {"Vzz_1e21_V_per_m2": -2.93, "asymmetry": 0.32, "isotope": "115In", "quadrupole_coupling_size_MHz": 54.6, "highest_NQR_line_MHz": 9.02}, "Cl1": {"Vzz_1e21_V_per_m2": -1.73, "asymmetry": 0.35, "Vzz_axis": "at 69° to its shortest bond (to Cd)", "isotope": "35Cl", "quadrupole_coupling_size_MHz": 3.43, "highest_NQR_line_MHz": 1.75}, "Cl2": {"Vzz_1e21_V_per_m2": -8.99, "asymmetry": 0.07, "Vzz_axis": "at 86° to its shortest bond (to Cd)", "isotope": "35Cl", "quadrupole_coupling_size_MHz": 17.8, "highest_NQR_line_MHz": 8.88}, "Cl3": {"Vzz_1e21_V_per_m2": -8.01, "asymmetry": 0.1, "Vzz_axis": "at 89° to its shortest bond (to Cd)", "isotope": "35Cl", "quadrupole_coupling_size_MHz": 15.8, "highest_NQR_line_MHz": 7.92}}}, "structure": {"cell": {"a": 15.332, "b": 7.699, "c": 6.709, "beta": 107.53}, "sites": [["Cd", "2a", 0, 0, 0], ["Cd", "4h", 0, 0.2578, 0.5], ["In", "4i", 0.2735, 0, 0.8383], ["Cl", "4i", 0.0995, 0, 0.4016], ["Cl", "4i", 0.3907, 0, 0.5536], ["Cl", "8j", 0.0981, 0.2384, 0.8935]], "relaxed_in": "r²SCAN+rVV10", "starting_structure": "a calculated one from the Alexandria database"}, "ground_state": {"method": "r²SCAN+rVV10", "program": "dft", "energy_above_hull_meV_per_atom": 39, "magnetic_order": "none"}, "notes_on_the_results": {"notes": ["By Löwdin's projections, Cl1's p orbital along the axis of Vzz holds 1.89 electrons, and the two across it 1.88 each on average; Cl2's p orbital along the axis of Vzz holds 1.95 electrons, and the two across it 1.83 each on average; Cl3's p orbital along the axis of Vzz holds 1.92 electrons, and the two across it 1.84 each on average. These counts move charge from anions to cations, so they compare only between sites with like neighbours, and to about 0.03 electron. In our tests an imbalance of under 0.2 electron followed the gradient poorly.", "Where the asymmetry is near 1, Vzz's sign and axis say little."]}, "run_times": {"this_property": ["r²SCAN+rVV10 single point with electric field gradients (13 atoms, 120 k-points): 12 s on 16 vCPUs (Intel Xeon).", "r²SCAN+rVV10 single point (13 atoms, 120 k-points): 24 s on 16 vCPUs (Intel Xeon).", "Together these used 9.6 vCPU-minutes."]}}